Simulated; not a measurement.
{"formula": "C10H17NO3S", "space_group": "P-1", "property": "relaxed structure and formation energy", "method": {"name": "r²SCAN+rVV10", "program": "dft", "known_error": "On molecular and organic crystals with hydrogen in our tests, none with a Hubbard U, it put 14 formation energies 0.1 eV per atom below their measured enthalpies, and made volumes 5% too small, on average. Its competing phases and elements may have used any of our builds. Put on one zero, their energies agreed within 0.13 meV per atom in nine of ten, but about one magnetic run in fifty ended in another state."}, "notes": ["The hull is built from a list of measured and predicted phases of these elements, in the same method. Most of those were relaxed by a learned potential and then loosely by DFT, which in a few left the potential's cell as it was.", "The formation energy leaves out zero-point energy, which matters with so much hydrogen, and in our tests those of compounds rich in N–H bonds lay 0.06 to 0.19 eV per atom below their measured enthalpies.", "The cohesive energy is relative to free atoms, and not to free molecules.", "An organic compound can lie far above the hull and still keep, since its bonds change only over high barriers.", "The groups are judged by their atoms' distances, and leave out bonds to metals.", "A label such as C1 counts that element's sites, in the structure's order.", "The formation energy is relative to graphite, H₂ molecules, O₂ molecules, N₂ molecules and orthorhombic S₈.", "Our list of phases has no other structure of this formula, so none was compared.", "In a crystal of molecules, the gap in r²SCAN+rVV10 was typically 35 to 45% narrower than by G₀W₀ in our tests."], "values": {"formation_energy_eV_per_atom": -0.327, "energy_above_hull_meV_per_atom": 110, "cohesive_energy_eV_per_atom": 4.49, "band_gap_eV": 4.36, "gap_is_direct": true, "least_direct_gap_eV": 4.36, "density_g_per_cm3": 1.44, "volume_Å3_per_atom": 8.35, "magnetic_order": "none", "covalent_groups_of_non_metals_per_formula_unit": {"C3H10N": 1, "C7H7O3S": 1}, "dimensions_of_bonding": 0, "is_polar": false, "nearest_neighbours_Å": {"H–N": 1.03, "C–H": 1.08, "C–C": 1.39, "O–S": 1.46}, "neighbours": {"C1": "2 H at 1.09 Å (108° apart), 1 N at 1.49 Å and 1 C at 1.51 Å (N–C–C 112°)", "C2": "2 H at 1.09 and 1.10 Å (107° apart) and 2 C at 1.51 and 1.52 Å (C–C–C 110°)", "C3 and C6": "3 H at 1.09 Å and 1 C at 1.50 to 1.52 Å", "C4, C5, C7 and C8": "1 H at 1.08 to 1.09 Å and 2 C at 1.39 to 1.40 Å (C–C–C 119 to 122°)", "C9": "3 C (1 at 1.39, 1 at 1.40 and 1 at 1.50 Å)", "C10": "2 C at 1.39 Å (120° apart) and 1 S at 1.77 Å", "H1, H2, H3, H4, H5, H6, H7, H8, H10, H11, H12, H14, H16 and H17": "1 C at 1.08 to 1.10 Å", "H9, H13 and H15": "1 N at 1.03 to 1.04 Å, facing 1 O at 1.79 to 1.93 Å (N–H···O 148 to 174°)", "O1, O2 and O3": "1 S at 1.46 to 1.47 Å", "N": "3 H (2 at 1.03 and 1 at 1.04 Å) and 1 C at 1.49 Å", "S": "3 O (1 at 1.46 and 2 at 1.47 Å) and 1 C at 1.77 Å"}, "lowest_mixture_of_other_formulas": [{"formula": "H2O", "space_group": "R-3", "share_of_atoms": 0.281, "formation_energy_eV_per_atom": -1.067, "structure_is_from": "the Materials Project"}, {"formula": "CH4", "space_group": "I-43m", "share_of_atoms": 0.273, "formation_energy_eV_per_atom": -0.258, "structure_is_from": "the Materials Project"}, {"formula": "C", "share_of_atoms": 0.258}, {"formula": "(NH4)2S", "space_group": "Fm-3m", "share_of_atoms": 0.129, "formation_energy_eV_per_atom": -0.377, "structure_is_from": "OQMD"}, {"formula": "(NH4)2S5", "space_group": "P2_1/c", "share_of_atoms": 0.059, "formation_energy_eV_per_atom": -0.3, "structure_is_from": "the Materials Project"}], "energy_above_that_mixture_meV_per_atom": 110}, "structure": {"cell": {"a": 5.447, "b": 7.122, "c": 13.845, "alpha": 92.73, "beta": 93.61, "gamma": 93.65}, "sites": [["C", "2i", -0.0209, 0.2645, 0.0912], ["C", "2i", 0.0297, 0.2735, 0.2003], ["C", "2i", 0.2004, 0.6737, 0.7505], ["C", "2i", 0.2503, 0.1482, 0.5995], ["C", "2i", 0.2834, 0.7016, 0.3353], ["C", "2i", 0.3243, 0.2192, 0.4273], ["C", "2i", 0.3229, 0.1488, 0.6973], ["C", "2i", 0.36, 0.7014, 0.4331], ["C", "2i", 0.4063, 0.2234, 0.5326], ["C", "2i", 0.4423, 0.7765, 0.2702], ["H", "2i", 0.1025, 0.6076, 0.9319], ["H", "2i", 0.0895, 0.1375, 0.2231], ["H", "2i", 0.1482, 0.8556, 0.9328], ["H", "2i", 0.0675, 0.0895, 0.5744], ["H", "2i", 0.1002, 0.6457, 0.3098], ["H", "2i", 0.17, 0.6677, 0.6717], ["H", "2i", 0.1828, 0.3779, 0.2203], ["H", "2i", 0.1291, 0.2449, 0.4174], ["H", "2i", 0.1681, 0.2366, 0.9666], ["H", "2i", 0.1981, 0.0943, 0.7487], ["H", "2i", 0.2553, 0.5363, 0.7724], ["H", "2i", 0.2359, 0.6415, 0.4836], ["H", "2i", 0.3033, 0.133, 0.0609], ["H", "2i", 0.3546, 0.777, 0.7703], ["H", "2i", 0.3234, 0.3692, 0.0554], ["H", "2i", 0.3482, 0.0814, 0.3921], ["H", "2i", 0.4289, 0.3244, 0.3892], ["O", "2i", 0.0813, 0.7662, 0.1386], ["O", "2i", 0.4479, 0.6029, 0.1007], ["O", "2i", 0.4668, 0.9438, 0.1085], ["N", "2i", 0.2098, 0.2484, 0.0401], ["S", "2i", 0.3508, 0.7718, 0.1448]], "relaxed_in": "r²SCAN+rVV10", "before_relaxation": {"source": "a measured one from the Crystallography Open Database", "space_group": "P-1", "cell": {"a": 5.668, "b": 7.393, "c": 13.817, "alpha": 93.81, "beta": 94.22, "gamma": 91.27}, "sites": [["C", "2i", 0.0004, 0.2667, 0.0958], ["C", "2i", 0.0444, 0.278, 0.2001], ["C", "2i", 0.1911, 0.676, 0.7544], ["C", "2i", 0.2644, 0.1573, 0.6057], ["C", "2i", 0.2909, 0.714, 0.3304], ["C", "2i", 0.3281, 0.2203, 0.4328], ["C", "2i", 0.3358, 0.1578, 0.7029], ["C", "2i", 0.3676, 0.7134, 0.4274], ["C", "2i", 0.4088, 0.2229, 0.5388], ["C", "2i", 0.4394, 0.7782, 0.265], ["H", "2i", 0.0829, 0.6263, 0.9229], ["H", "2i", 0.1012, 0.1634, 0.2216], ["H", "2i", 0.1028, 0.8379, 0.9235], ["H", "2i", 0.1142, 0.1114, 0.5842], ["H", "2i", 0.1392, 0.6712, 0.3091], ["H", "2i", 0.1634, 0.6599, 0.6849], ["H", "2i", 0.1639, 0.3716, 0.2204], ["H", "2i", 0.1646, 0.2517, 0.4259], ["H", "2i", 0.1749, 0.2394, 0.978], ["H", "2i", 0.2338, 0.1154, 0.7466], ["H", "2i", 0.2509, 0.5662, 0.779], ["H", "2i", 0.2666, 0.6691, 0.4709], ["H", "2i", 0.2958, 0.1553, 0.0592], ["H", "2i", 0.3047, 0.7734, 0.771], ["H", "2i", 0.3069, 0.3512, 0.055], ["H", "2i", 0.3465, 0.1012, 0.4027], ["H", "2i", 0.4216, 0.3064, 0.402], ["O", "2i", 0.0916, 0.78, 0.1348], ["O", "2i", 0.4344, 0.609, 0.0962], ["O", "2i", 0.4559, 0.9336, 0.1043], ["N", "2i", 0.216, 0.2516, 0.0416], ["S", "2i", 0.3471, 0.7748, 0.1401]]}}, "measured": ["Measured at an unlisted temperature: a = 5.668 Å, b = 7.393 Å, c = 13.817 Å, α = 93.81°, β = 94.22° and γ = 91.27° (Jin, Acta Crystallographica E, 2012; COD 2235086). The relaxed volume is 7.2% smaller. In the measured cell, the relaxed fractional coordinates put every atom but H within 0.14 Å of its measured place, and every H within 0.34 Å. A measured place of H is often rough, above all where it was found with X-rays, which hardly see H and put it too near the atom that it is bonded to."], "notes_on_the_results": {"notes": ["DFT reaches this structure both by itself and after a learned potential has taken the relaxation's first steps. No distortion of lower symmetry was looked for, except any that an order of spins or orbitals brings, so the crystal may be unstable against one.", "Its volume ends 7% smaller than in the measured structure from which it began. The calculation leaves out thermal and zero-point expansion.", "The strongest bonds, judged by their lengths, form separate C₇H₇O₃S and C₃H₁₀N groups, and the shortest contact between those is H–O at 1.79 Å. Between atoms other than H it is O–N at 2.82 Å.", "No moments survive from a start with parallel spins.", "The band gap is direct, at the zone-boundary point k = (0.5, 0, 0). Here k is in the reciprocal axes of the conventional cell."]}, "run_times": {"relaxation_and_ground_state": ["The learned potential PET-MAD, first guess at the structure, which DFT may not use (64 atoms): 46 s on 4 vCPUs (AMD EPYC).", "r²SCAN+rVV10 single point, 2 runs (64 atoms, spin-polarised): 12 s (18 k-points) and 14 s (24 k-points) on 16 vCPUs (AMD EPYC).", "r²SCAN+rVV10 relaxation, 3 runs (64 atoms): from 22 s (80 k-points, 2 steps) to 30 s (24 k-points, 14 steps) on 16 vCPUs (AMD EPYC), summing to 80 s.", "r²SCAN+rVV10 single point with band energies, 2 runs (64 atoms, 24 k-points): 9 s (bands at 15 k-points) and 20 s (bands at 111 k-points) on 16 vCPUs (AMD EPYC).", "Together these used 39 vCPU-minutes."]}}